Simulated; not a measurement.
{"formula": "RbSnS3", "space_group": "P-1", "property": "electric field gradients and quadrupole couplings", "method": {"name": "r²SCAN+rVV10", "program": "dft", "known_error": "In our tests on 74 crystals, 83 quadrupole couplings of various elements lay typically 10% from the measured ones, and within 25% four times in five, though small ones can be far off."}, "notes": ["The gradients are for atoms at rest. Vzz is the tensor's principal value of largest size. A coupling is the size of eQVzz/h, for the isotope's tabulated quadrupole moment Q (Stone, IAEA, INDC(NDS)-0833, 2021). A site's number counts its element's sites in the structure's order.", "Spin–orbit coupling is left out, which can move the gradients at and beside Sn. In our tests it moved some heavy elements' by next to nothing, and Bi's in Bi₂Se₃ by over half.", "The remaining notes are on the crystal's structure and ground state.", "The gap in r²SCAN+rVV10 is typically 20 to 30% too narrow, by our tests."], "caution": "Some of these results are doubtful; see the notes after them.", "structure": {"cell": {"a": 6.694, "b": 6.616, "c": 7.761, "alpha": 94.58, "beta": 115.9, "gamma": 109.68}, "sites": [["Rb", "2i", 0.2385, 0.1875, 0.3652], ["Sn", "2i", 0.2249, 0.5227, 0.9247], ["S", "2i", 0.1723, 0.6212, 0.6077], ["S", "2i", 0.2358, 0.6933, 0.2195], ["S", "2i", 0.3266, 0.205, 0.9451]], "relaxed_in": "r²SCAN+rVV10", "starting_structure": "a calculated one, made by putting other elements into a structure from the Materials Project or the Crystallography Open Database and relaxing it with the learned potential PET-OMat"}, "values": {"sites": {"Rb": {"Vzz_1e21_V_per_m2": 2.42, "asymmetry": 0.17, "Vzz_axis": "at 76° to its shortest bond (to S)", "isotope": "87Rb", "quadrupole_coupling_size_MHz": 7.81, "highest_NQR_line_MHz": 3.92}, "Sn": {"Vzz_1e21_V_per_m2": -5.34, "asymmetry": 0.33}, "S1": {"Vzz_1e21_V_per_m2": 22.9, "asymmetry": 0.89, "isotope": "33S", "quadrupole_coupling_size_MHz": 38.5, "highest_NQR_line_MHz": 21.6}, "S2": {"Vzz_1e21_V_per_m2": -10.9, "asymmetry": 1.0, "isotope": "33S", "quadrupole_coupling_size_MHz": 18.3, "highest_NQR_line_MHz": 10.5}, "S3": {"Vzz_1e21_V_per_m2": -11.6, "asymmetry": 0.82, "isotope": "33S", "quadrupole_coupling_size_MHz": 19.5, "highest_NQR_line_MHz": 10.8}}}, "ground_state": {"method": "r²SCAN+rVV10", "program": "dft", "energy_above_hull_meV_per_atom": 9, "magnetic_order": "none"}, "notes_on_the_results": {"notes": ["Where the asymmetry is near 1, Vzz's sign and axis say little."]}, "run_times": {"this_property": ["r²SCAN+rVV10 single point with electric field gradients (10 atoms, 150 k-points): 9 s on 16 vCPUs (Intel Xeon)."]}}